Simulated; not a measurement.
{"film": "amorphous In–Ga oxide (In:Ga = 2:1)", "defect": "one added H", "method": "Plane-wave PAW DFT in VASP 6.6.1, with the potentials In_d, Ga_d_GW, Zn, O and H, at 450 eV, in a periodic amorphous cell of about 72 metal atoms, made self-consistent at the one k-point (¼, ¼, ¼). Each run begins with a rough one in PBEsol, which in a charged cell gives a BRMIX warning, as it starts from neutral atoms. Every run is a single point at a structure that r²SCAN relaxed in our DFT code, in a cell that a learned potential had quenched. A defect's structure is a minimum from a search about one site. It needn't be the lowest there, nor its charge the stable one. The cell has one defect for about 100 O, and a uniform background cancels any charge. Its O are matched to the perfect film's by the least movement, which also names any vacant site, and a distance from the defect is from the nearest of that site and its H. r²SCAN and LAK are meta-GGAs, and HSE06 is a screened hybrid. A quadrupole coupling, as NMR sees it, is C_Q = eQV_zz/h, where V_zz is the largest principal value in size of the electric field gradient at the nucleus, with the atoms at rest and no spin. η is that tensor's asymmetry, from 0 to 1, and near 1 the sign of C_Q means little. Q is 2.85783 for ²H, −25.58 for ¹⁷O, 772 for ¹¹⁵In, 107 for ⁷¹Ga and 122 for ⁶⁷Zn, in mb (Pyykkö, Mol. Phys. 116, 1328, 2018), the last good to 8%. The cores are frozen, so their polarisation is left out. The atoms described are any H, any hydroxyl's O, the nearest metal to any H on metal and, where electrons are trapped, the nearby metal or pair of metals whose spheres gain most s electrons in r²SCAN. Beside an H, those must also match the metals that hold the electrons in our DFT code. If that leaves no O or no metal, the most changed one is added, which is that within 4 Å whose 1s level the defect moves most, up or down. In, Ga and Zn count as bonded to O within 2.65, 2.35 and 2.5 Å, and to H within 2.45, 2.2 and 2.25, and H to O within 1.3.", "film's_making": "The film is modelled by 8 cubic, periodic and stoichiometric cells of 180 atoms, with no surface and no hydrogen of their own. A learned potential cooled each from a melt, at 10 K/ps from 1,900 to 700 K, at no pressure. r²SCAN relaxed the cells to zero pressure, though a cube keeps a shear stress of about 1 GPa, and aged them: it put a vacancy (neutral, and +2) or a proton at each O, or a hydride beside each metal atom, relaxed, undid that and relaxed again, and kept any form that was over 0.04 eV lower with no O–O or metal–metal bond. A wider search can still find lower ones. A sputtered or ALD film isn't made so, and its structure may differ.", "known_errors": "Against PySCF's r²SCAN with all electrons in 11 small molecules, the gradients at In, Ga and Zn were on average 10 to 12% too small with the usual potentials, and 2 to 4% with semicore ones, which free the next s and p shells. With either they were about 4% too small at O, and 3% too large at H. In four cells of amorphous InGaZnO₄, semicore potentials raised In's by 10%, Ga's by 9% and Zn's by 4%. No value here is corrected for that. In five defects' cells with the usual potentials, a cutoff of 600 eV or four k-points moved an element's in r²SCAN by under 1% on average. No larger cell was tried, and no second code has repeated a film.", "lab_check": "Against seven measured couplings of Zn, Ga and O in crystalline oxides and hydroxides, r²SCAN's median miss was 20%, which misses our bar of 15%, LAK's 20% and HSE06's 18%. r²SCAN's were 20 to 26% too small at three Ga, 43% at the one Zn, and up to 17% too large at three O. With semicore potentials, which we tried afterwards, its median miss was 18%. We found none at In or H, or in a film.", "series": "Quadrupole couplings: added H atoms in amorphous In–Ga oxide (In:Ga = 2:1)", "cell": {"name": "cell 4, site 85", "atoms_with_no_defect": "In48 Ga24 O108", "side_Å": 13.19, "film's_density_g/cm³": 6.44}, "charge": "−1", "hydrogen_is": "a hydroxyl", "atoms_within_4_Å_of_the_defect_or_described_below,_by_their_numbers_in_this_cell,_xyz_in_Å": "H 180: 0.00 0.00 0.00; O 99: -0.97 -0.06 0.09; O 85: 1.82 -0.17 -1.01; Ga 50: 0.87 -1.61 -1.76; In 43: -1.38 -0.28 2.15; In 19: -1.67 0.82 -1.91; O 117: 1.55 -1.86 1.31; O 162: -0.39 -2.64 -0.74; O 165: 0.49 0.69 2.67; Ga 53: -2.07 -1.89 -0.35; O 90: -0.43 -0.60 -2.74; O 172: -0.66 2.52 -1.24; In 47: 3.23 -1.26 0.24; O 88: 1.70 3.03 0.64; O 92: -2.89 -1.51 1.35; O 108: -3.05 -0.98 -1.60; In 42: 1.41 -1.19 3.21; Ga 60: 3.03 0.81 -2.03; In 44: 2.25 1.92 2.35; O 150: -0.61 -1.92 3.22; In 31: -0.32 3.76 0.47; O 112: 2.44 -2.91 -0.97; O 124: 2.01 2.46 -2.32; O 105: 3.63 0.53 1.47; In 18: -4.28 1.25 -0.89", "about_this_form": ["In r²SCAN this form's highest filled level lies over the conduction edge or within 0.3 eV of it, so in a larger cell the band may take its electrons.", "Its H is bonded as at charge +1, and metals nearby trap the two further electrons. Except in Ga-rich films with no In, such forms nearly always lie over their site's form at +1 in HSE06, even with the Fermi level at the conduction edge."], "nuclei": [{"nucleus": "²H of atom 180", "is": "a hydroxyl's H", "neighbours_(and_how_many_O_each_metal_has)": "nearest O at 0.978 and 2.09 Å; its O has In at 2.11 Å (5 O), Ga at 2.18 Å (5 O), In at 2.29 Å (5 O)", "C_Q_MHz": {"r²SCAN": 0.256, "LAK": 0.256, "HSE06": 0.258}, "η": {"r²SCAN": 0.05, "LAK": 0.05, "HSE06": 0.05}}, {"nucleus": "¹⁷O of atom 99", "is": "a hydroxyl's O", "neighbours_(and_how_many_O_each_metal_has)": "In at 2.11 Å (5 O), Ga at 2.18 Å (5 O), In at 2.29 Å (5 O); H at 0.978 Å", "from_the_defect_Å": 0.98, "in_the_perfect_film": "Ga at 1.87 Å (5 O), In at 2.05 Å (5 O), In at 2.10 Å (6 O)", "moved_from_there_Å": 0.23, "in_the_perfect_film_in_r²SCAN": {"C_Q_MHz": 5.23, "η": 0.42}, "C_Q_MHz": {"r²SCAN": -5.98, "LAK": -6.23, "HSE06": -5.96}, "η": {"r²SCAN": 0.7, "LAK": 0.6, "HSE06": 0.75}}, {"nucleus": "¹¹⁵In of atom 18", "is": "a metal with a share of the trapped electrons", "neighbours": "O at 2.16, 2.17, 2.20 and 2.64 Å; nearest metal In at 2.83 Å", "from_the_defect_Å": 4.54, "in_the_perfect_film": "O at 2.08, 2.11, 2.12, 2.15 and 2.46 Å; nearest metal In at 3.30 Å", "moved_from_there_Å": 0.3, "s_electrons_gained_in_r²SCAN": 0.21, "in_the_perfect_film_in_r²SCAN": {"C_Q_MHz": -190, "η": 0.04}, "C_Q_MHz": {"r²SCAN": -377, "LAK": -389, "HSE06": -401}, "η": {"r²SCAN": 0.18, "LAK": 0.17, "HSE06": 0.18}}, {"nucleus": "¹¹⁵In of atom 19", "is": "a metal with a share of the trapped electrons", "neighbours": "O at 2.06, 2.08, 2.29, 2.29 and 2.55 Å; nearest metal In at 2.83 Å", "from_the_defect_Å": 2.67, "in_the_perfect_film": "O at 2.06, 2.10, 2.12, 2.16, 2.23 and 2.37 Å; nearest metal Ga at 2.99 Å", "moved_from_there_Å": 2.21, "s_electrons_gained_in_r²SCAN": 0.07, "in_the_perfect_film_in_r²SCAN": {"C_Q_MHz": -186, "η": 0.69}, "C_Q_MHz": {"r²SCAN": 350, "LAK": 353, "HSE06": 370}, "η": {"r²SCAN": 0.62, "LAK": 0.62, "HSE06": 0.61}}], "other_atoms_within_4_Å": {"columns": "the atom (and its neighbours), its distance from the defect in Å, C_Q in MHz in the perfect film in r²SCAN, the same here in r²SCAN, LAK and HSE06, and η here in r²SCAN", "rows": ["O 85 (InGa2, was In2Ga2) 2.09 -2.42 -4.25 -4.06 -4.37 0.61", "Ga 50 (5 O) 2.54 -9.4 -12.3 -12.4 -12.8 0.19", "In 43 (5 O) 2.57 -222 -197 -194 -207 0.89", "O 117 (In3) 2.75 4.99 4.21 3.88 4.43 0.39", "O 162 (InGa2) 2.77 3.72 3.41 -3.20 3.58 0.95", "O 165 (In4) 2.80 4.16 3.48 3.16 3.74 0.53", "Ga 53 (5 O) 2.82 14.6 13.9 14.2 14.5 0.93", "O 90 (In2Ga) 2.84 4.47 5.00 4.65 5.22 0.75", "O 172 (In2Ga) 2.89 2.11 5.86 5.50 6.11 0.18", "In 47 (6 O) 3.48 214 159 -157 168 0.99", "O 88 (In2Ga, was In3Ga) 3.53 2.32 5.58 5.19 5.80 0.57", "O 92 (In3Ga) 3.53 2.52 2.55 2.38 2.71 0.50", "O 108 (In3Ga) 3.58 -3.22 3.63 3.39 3.76 0.45", "In 42 (5 O) 3.70 -324 -365 -363 -384 0.78", "Ga 60 (5 O) 3.73 15.0 -10.1 -10.2 -10.5 0.99", "In 44 (6 O) 3.78 131 -160 -159 -168 0.40", "O 150 (In2Ga) 3.80 5.03 -4.73 -4.43 -4.92 0.94", "In 31 (6 O) 3.81 207 -198 -196 -210 0.76", "O 112 (In3Ga) 3.92 -1.88 -2.23 -1.98 -2.42 0.82", "O 124 (InGa2, was In2Ga2) 3.93 -2.24 4.02 3.80 4.15 0.57", "O 105 (In3Ga) 3.95 2.09 2.25 2.08 2.38 0.42"]}, "run_times": ["r²SCAN ground state, with core levels and field gradients, in VASP, 2 runs (180 to 181 atoms): 871 to 1,107 s each on 16 vCPUs (AMD EPYC).", "LAK ground state, with core levels and field gradients, in VASP (181 atoms): 876 s on 16 vCPUs (Intel Xeon).", "HSE06 ground state, with core levels and field gradients, in VASP (181 atoms): 2,654 s on 16 vCPUs (AMD EPYC)."]}